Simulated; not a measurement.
{"formula": "Gd3Pt2In3", "space_group": "P-62m", "property": "Bader charges", "method": {"name": "r²SCAN, with Bader's analysis of the density", "program": "our DFT code", "known_error": "In our tests on over 100 crystals, our DFT code's and VASP's mean charges of an element differed by 0.01 e in the median, and by about 0.3 e at most, in perchlorates, where our DFT code's match a calculation with all the electrons."}, "notes": ["A Bader charge is not an oxidation state: in a salt it's usually smaller, and in an alloy it also counts how the atoms share the space.", "Our own script averages the atoms' charges, and gives any maximum of the density on a bond between two like atoms of a non-metal or metalloid to those atoms.", "Electrons between the atoms, as in an electride, count as an atom's unless the density has a maximum there.", "The values leave out spin–orbit coupling.", "The remaining notes are on the crystal's structure and ground state.", "r²SCAN can choose the wrong magnetic order in a metal."], "caution": "The crystal's structure or ground state is in some doubt; see the notes after the results.", "structure": {"cell": {"a": 7.709, "c": 3.704}, "sites": [["Gd", "3f", 0.4207, 0, 0], ["Pt", "2d", "1/3", "2/3", 0.5], ["In", "3g", 0.7693, 0, 0.5]], "relaxed_in": "r²SCAN", "starting_structure": "a calculated one from the Open Quantum Materials Database"}, "values": {"mean_charges_e": {"Gd": 1.53, "Pt": -1.67, "In": -0.42}, "mean_basin_volumes_Å3": {"Gd": 17.8, "Pt": 27.2, "In": 27.7}}, "ground_state": {"method": "r²SCAN", "program": "our DFT code", "energy_above_hull_meV_per_atom": 26, "magnetic_order": "antiferromagnetic"}, "notes_on_the_results": {"notes": ["The remaining notes are on the crystal's structure and ground state.", "A non-collinear magnetic order, of which none was calculated, is likely to be lower."]}, "run_times": {"this_property": ["Our DFT code, r²SCAN single point with Bader charges (16 atoms, 512 k-points, spin-polarised): 1.7 min on 16 vCPUs (AMD EPYC)."]}}